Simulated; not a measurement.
{"formula": "TaV2Se6", "space_group": "C2/m", "property": "magnetic moments under pressure", "method": {"name": "r²SCAN+rVV10, from cells of slightly less and more volume with the shape and atoms relaxed, at 0 K", "program": "dft", "known_error": "In our tests of r²SCAN on three strongly magnetic metals, the net moment's fall with pressure was within 12% of the measured one in two of them, but three times too small in YFe₂, and in 29 crystals whose d ln m/d ln V was 1 or more, another meta-GGA found no magnetic order in half, and typically differed by a factor of two in the rest."}, "notes": ["Its molecules, chains or layers are only weakly bound to one another, so the modulus, and any slope per GPa, is rough.", "The values leave out spin–orbit coupling.", "The remaining notes are on the crystal's structure and ground state.", "Without a U, r²SCAN+rVV10 can turn an insulating sulfide or selenide with moments into a metal, as r²SCAN did GaV₄S₈ in our tests, though most such metals had no gap in HSE06 either.", "r²SCAN+rVV10 can give a metal moments that are too large, or that the real one lacks, and can choose the wrong order."], "caution": "Some of these results are doubtful; see the notes after them.", "structure": {"cell": {"a": 16.073, "b": 3.497, "c": 7.488, "beta": 109.42}, "sites": [["Ta", "2a", 0, 0, 0], ["V", "4i", 0.3251, 0, 0.6557], ["Se", "4i", 0.1682, 0, 0.0932], ["Se", "4i", 0.166, 0, 0.5792], ["Se", "4i", 0.4964, 0, 0.7459]], "relaxed_in": "r²SCAN+rVV10", "starting_structure": "a calculated one from the Alexandria database"}, "values": {"log_moment_slope_with_log_volume": 0.39, "hydrostatic_bulk_modulus_GPa": 31.9}, "ground_state": {"method": "r²SCAN+rVV10", "program": "dft", "energy_above_hull_meV_per_atom": 16, "magnetic_order": "ferromagnetic", "kind_of_order_is_decided_in_this_method": false}, "notes_on_the_results": {"notes": ["With 2% less and more volume (steps of 0.02 in ln V), and the shape and atoms relaxed, in the same magnetic order, the pressure changes by +0.71 and −0.57 GPa, which is a bulk modulus of 31.9 GPa. Each 1% of volume changes a by 0.48%, b by 0.18% and c by 0.50%, and the angles too.", "The integral of the spin density's size, which is 0.49 μB per atom, changes by −0.82% when squeezed and by +0.74% when stretched, so d ln m/d ln V is 0.39. The net moment changes by −0.007 and +0.006 μB per formula unit.", "Its elastic constants didn't settle whether the structure is mechanically stable, and these results are for it with its symmetry kept.", "The remaining notes are on the crystal's structure and ground state.", "The magnetic order is undecided, since the lowest states are too close to rank with confidence.", "A distortion to a lower symmetry shifts atoms by up to 0.06 Å, which is averaged out in the structure that is given."]}, "run_times": {"this_property": ["r²SCAN+rVV10 relaxation in a fixed cell, 9 runs (36 atoms, 150 k-points, spin-polarised): from 5.3 min (4 steps) to 11 min (5 steps) on 16 vCPUs, summing to 71 min."]}}